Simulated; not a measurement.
{"formula": "MgCoIn2", "space_group": "Cmcm", "property": "magnetic ground state among collinear orders", "method": {"name": "r²SCAN", "program": "dft", "known_error": "On metals of V to Ni other than oxides and halides in our tests, it told rightly whether a magnet has a net moment or is an antiferromagnet in 82 of 96, made strong magnets' net moments 14% too large on average, and gave moments to 13 of 22 that have no magnetic order. Its competing phases and elements may have used any of our builds. Put on one zero, their energies agreed within 0.13 meV per atom in nine of ten, but about one magnetic run in fifty ended in another state."}, "notes": ["The moments are spins alone, and a site's is that within a sphere whose radius is about 0.4 of its atom's shortest bond.", "The polarisation is averaged over about 0.1 eV.", "Moments that are too large can reverse the polarisation's sign, as they do in iron.", "r²SCAN puts the magnetic metals Cr, Fe and Co too low in energy beside many of their compounds, so one that has been made can seem unstable, most of all where that element is among its competing phases.", "In our tests r²SCAN made most magnetic metals' net moments too large, a few by over half. A weak moment can be several times too large, and even a large one may not be real."], "caution": "Some of these results are doubtful; see the notes after them.", "values": {"magnetic_order": "ferromagnetic", "kind_of_order_is_decided_in_this_method": true, "net_moment_μB_per_formula_unit": 1.0, "magnetisation_T": 0.15, "site_moments_μB": {"Mg": -0.04, "Co": 1.29}, "spin_polarisation_at_fermi_level_percent": 5, "list_of_orders": [{"order": "parallel spins", "energy_meV_per_magnetic_atom": 0}, {"order": "spins opposed in none of the Co–Co pairs at 3.49 Å, half at 4.62 Å and none at 5.41 Å", "energy_meV_per_magnetic_atom": 14.4}, {"order": "spins opposed in none of the Co–Co pairs at 3.49 Å, none at 4.62 Å and half at 5.41 Å", "energy_meV_per_magnetic_atom": 25}, {"order": "spins opposed in none of the Co–Co pairs at 3.49 Å, none at 4.62 Å and all at 5.41 Å", "energy_meV_per_magnetic_atom": 47}, {"order": "spins opposed in all of the Co–Co pairs at 3.49 Å, half at 4.62 Å and half at 5.41 Å", "energy_meV_per_magnetic_atom": 74}]}, "structure": {"cell": {"a": 3.512, "b": 10.184, "c": 8.54}, "sites": [["Mg", "4c", 0, 0.059, 0.25], ["Co", "4c", 0, 0.7654, 0.25], ["In", "8f", 0, 0.3606, 0.0487]], "relaxed_in": "r²SCAN", "starting_structure": "a calculated one from the Alexandria database"}, "ground_state": {"method": "r²SCAN", "program": "dft", "energy_above_hull_meV_per_atom": 85}, "notes_on_the_results": {"notes": ["By their coarse meshes of k-points, the list's energies can be several meV off.", "This is the lowest state found from 18 collinear starts. The list's distances and energies, per Co, are from rougher runs with fewer k-points, on the structure relaxed from parallel spins. With the two compared states relaxed and with the full k-points, the best other state lies 15.2 meV per Co higher. The best other state turns over less often than the simplest orders do, as with two layers up and two down, or unevenly, as with one spin in four. Against parallel spins, the lowest of the simplest lies at +47 meV per Co with the full k-points. The list leaves out further states, from +48 up."]}}